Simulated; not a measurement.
{"formula": "Rb2BaOsO4", "space_group": "I-4", "property": "refractive index and optical absorption", "method": {"name": "r²SCAN by independent particles, moved to HSE06's gap, without excitons, local fields, phonons or spin–orbit coupling", "program": "dft", "known_error": "We have no test on magnets, and in our tests on 54 other crystals with direct gaps over 1.2 eV, it missed the refractive index measured below the gap by 3% on average."}, "notes": ["Spin–orbit coupling, which is left out, may change the gap and this spectrum.", "The onsets share the error of HSE06's gap. In our one test on a magnet of a 4d or 5d metal HSE06's gap was about 2 eV wider than the measured one, and in 44 magnetic insulators of 3d metals it missed by 0.7 eV on average.", "Coordinates of k are in the reciprocal axes of the conventional cell.", "The remaining notes are on the crystal's structure and ground state.", "With spin–orbit coupling a gap in r²SCAN is usually too narrow, so it needn't be nearer the real one than the gap without.", "The magnetic orders were compared without spin–orbit coupling, which is strong on Os, and can change which is lowest.", "r²SCAN can choose the wrong magnetic order, or give one to a crystal that really has none."], "caution": "Some of these results are doubtful; see the notes after them.", "structure": {"cell": {"a": 6.459, "c": 7.285}, "sites": [["Rb", "2a", 0, 0, 0], ["Rb", "2c", 0, 0.5, 0.25], ["Ba", "2b", 0, 0, 0.5], ["Os", "2d", 0, 0.5, 0.75], ["O", "8g", 0.1947, 0.2825, 0.7407]], "relaxed_in": "r²SCAN", "starting_structure": "a calculated one from the Alexandria database"}, "values": {"refractive_index_at_long_wavelengths": 2.0, "electronic_permittivity": 4.01, "refractive_index_at_589_nm": 2.09, "refractive_index_at_589_nm_by_polarisation": {"across c": 2.17, "along c": 1.94}, "birefringence_at_long_wavelengths": 0.195, "birefringence_at_589_nm": 0.231, "abbe_number": null, "onset_of_direct_absorption_at_1_per_μm_eV": 1.91, "onset_above_band_gap_eV": 0.37, "onset_of_direct_absorption_at_10_per_μm_eV": 4.32, "direct_absorption_at_589_nm_per_μm": 2.7, "efficiency_of_an_ideal_solar_cell_0.5_μm_thick_by_direct_absorption_percent": 12.0}, "ground_state": {"method": "r²SCAN", "program": "dft", "energy_above_hull_meV_per_atom": 34, "magnetic_order": "ferromagnetic", "kind_of_order_is_decided_in_this_method": false}, "notes_on_the_results": {"notes": ["Every transition is moved up by 1.17 eV, which makes the least direct gap 1.62 eV, as in HSE06. The band gap in HSE06 is 1.54 eV, and without phonons nothing is absorbed between the two.", "The transition across r²SCAN's least direct gap, at the zone-boundary point k = (0, 0, 1), is weak: its Kane energy 2|p|²/m is 0.01 eV, as a mean over polarisations (0.02 across c and 0.00 along c). That is summed over the 2 transitions within about 0.03 eV of the lowest. The first transition at that point whose mean Kane energy is 1 eV or more lies 2.87 eV higher.", "The polarisations' onsets lie close together: their spread, from where one reaches 1 per μm to where all do, is 0.02 eV.", "Up to 9 eV, the mean ε₂, smoothed by 0.1 eV, has peaks of 0.39 at 2.1 eV, 3.7 at 4.6 eV, 5.7 at 5.2 eV and 5.1 at 6.1 eV.", "Light of 589 nm lies above the direct gap, so the index there is the real part of a complex one, which we haven't tested and which can change fast with the wavelength. The mean index doesn't rise from 656 nm to 486, where it is 2.09 and 2.06, so it has no Abbe number.", "Sunlight (AM1.5G) offers 27.6 mA/cm² above the band gap of 1.54 eV, of which a film 500 nm thick on a mirror, with no reflection at its front, absorbs 10.7 by direct transitions. With only the radiative loss of a perfect absorber with that gap, a film's efficiency would be 12.0%. That is as uncertain as the absorption near the edge.", "The shift exceeds the gap that it corrects, so the strength of the absorption near the edge is uncertain. Where that absorption is strong, the index is uncertain too, even at long wavelengths. In a magnet one shift for all transitions is crude, and those within an ion's own shell, which colour many such crystals, are missing. If p, d or f levels of Os form a band edge, spin–orbit coupling mixes them, which can brighten a weak or forbidden transition, though not one that parity forbids.", "HSE06 can hold up moments and open a false gap in a compound of a 4d or 5d metal that is really a metal, as many ruthenates and molybdates are.", "The remaining notes are on the crystal's structure and ground state.", "The magnetic order is undecided, since the lowest states are too close to rank with confidence.", "The gap depends on the order: in r²SCAN and on the same k-points, another state, with opposed spins and no net moment, has a gap that is 0.20 eV wider.", "Without a U, the gap in r²SCAN of a compound with moments on an open d shell can be several times too narrow."]}, "run_times": {"this_property": ["HSE06 single point with band energies (8 atoms, 4×4×4 k-mesh, bands at 1 k-point, spin-polarised): 32 s on 16 vCPUs (Intel Xeon).", "r²SCAN single point with independent-particle optics (8 atoms, 256 k-points, 76 bands, k·p interpolation between the k-points, spin-polarised): 2.9 min on 4 vCPUs (Intel Xeon).", "r²SCAN single point with independent-particle optics (8 atoms, 256 k-points, 1 k-point for the optics, 21 empty bands, spin-polarised): 2.2 min on 4 vCPUs (Intel Xeon).", "Together these used 29 vCPU-minutes."]}}